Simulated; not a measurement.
{"material": "amorphous SiO₂/largely crystalline HfO₂ with an oxide layer of 75% Tb and 25% P", "family": "dipole layers between amorphous silica and largely crystalline hafnia", "design": {"dopant": "Tb", "codopant": "P", "share": 25}, "added_cations_1e14_per_cm2": {"P": 1.81, "Tb": 5.44}, "method": "Learned potentials made this structure. NEP89 quenched the two films, and PET-MAD relaxed them, and then, with every mass set to 25 u, melted the middle of the stack at 5000 K, held it at 3200 K for 4.5 ps, cooled it to 1400 K in 9 ps and then to 100 K, and relaxed it. r²SCAN in our DFT code at 500 eV (PAW, Γ point, dipole correction) then relaxed it for up to 12 steps, towards 0.12 eV/Å. Atoms tagged 0 stayed where the potentials put them, and those tagged 2 moved as one body. The undoped stacks' and crystalline oxides' values were calculated beforehand in our DFT code, with the same PAW files. A threshold shift is the vacuum step of a blank, which is the same stack with a layer of HfO₂, less this stack's. The learned potential is poor for open 4f shells, so it melted Y in place of Tb, and only the DFT relaxation tells the two apart. There Tb is trivalent, with its 4f electrons held in the core, so their levels are left out of the gap. In trials with P alone, no chain of bonds joined the silica to the hafnia in 3 of 16 cells. The shift of such a cell is that of two separate faces with the oxide between them, and not of a bonded gate stack.", "check_against_measurements": "This method missed its check: for six elements, differences between mean shifts were 0.32 V off, where 0.25 was allowed and predicting no change gives 0.44. That supports a large change's direction, and not its size. The other quantities are unchecked. No measured shift was compared for P. No measured shift was compared for Tb.", "limits": "There is no silicon channel, gate metal or fixed charge, and the layer was put at the interface by hand. The potentials have no explicit long-range electrostatics. PET-MAD's energies favour large dipoles more than r²SCAN's do, so it probably exaggerates differences between layers. The slab's free faces can set its gap. The melt's height is fixed by an assumed volume for each oxide, which the added thickness mostly repeats.", "note": "This is one small glass. Its step scatters from glass to glass by 0.6 to 1.2 V, depending on the layer, so only the mean of many is a prediction. A state's shares are as our DFT code divides it among the atoms, and another division would give other shares.", "caution": "Some of these results are doubtful; see the notes after them.", "zero_of_the_shifts": "The blank only adds HfO₂ to HfO₂, which should shift nothing, yet its vacuum step lies 0.26 ± 0.05 V from that of the stack with no layer, for an unknown cause. So the zero of these shifts is unsure by about that much, and those from the blank were mostly more negative than the measured ones.", "threshold_shift_of_all_cells_V": {"mean": -0.314, "standard_error": 0.079, "cells": 126, "mean_from_the_stack_with_no_layer": -0.048}, "r2SCAN": {"vacuum_step_hafnia_less_silica_eV": -1.883, "slab_gap_eV": 3.851, "highest_filled_state_shares": {"O": 0.95, "Si": 0.0, "Hf": 0.03, "Tb": 0.01, "P": 0.01}, "lowest_empty_state_shares": {"O": 0.39, "Si": 0.0, "Hf": 0.61, "Tb": 0.0, "P": 0.0}, "threshold_shift_V": 0.323, "largest_force_left_eV_per_angstrom": 0.103, "dopants": {"P": {"effective_coordination_number": 3.9, "oxygen_bond_angstrom": 1.539, "share_of_its_oxygens_on_Si": 0.12, "share_of_its_oxygens_on_Hf": 0.62}, "Tb": {"effective_coordination_number": 5.39, "oxygen_bond_angstrom": 2.302, "share_of_its_oxygens_on_Si": 0.33, "share_of_its_oxygens_on_Hf": 0.7}}, "Si_O_Si_bridges": 40, "oxygens_on_one_Si": 16, "O_O_bonds": 0}, "structure_from_the_learned_potentials": {"cell_angstrom": [10.5, 10.5, 30.0], "elements": "O O Si O O O O Si Si O O Si O O O Si O O Si Si Si O O Si O O O Si O O Si Si O O O O O Si Si O O O Si Si O O Si O O Si O O O O O O O O O Si O Si Si O O O O Si Si O O Si O Hf O Hf O Hf Hf O O Hf Hf O O O O Hf O O O O O O O Hf O Hf O Hf O Hf O O Hf O O Hf O O O Hf O Hf O O O O O Hf O O O Hf O O O O Hf Hf O Hf Hf Hf O O O Hf O O O O O Hf Tb Tb O O O O O O O O P O Tb O O Tb Tb O O Tb P O", "tags": "0111010001010011100100100000110011000100101011101110101000011010111101111122111211212222112221121111121221112222222211111211121212211212222112221111111111111111111111", "positions_angstrom": [[2.293, 9.936, 7.432], [7.827, 0.483, 10.186], [5.936, 7.601, 12.593], [2.903, 5.38, 11.072], [10.026, 10.475, 7.637], [5.235, 9.088, 15.778], [7.614, 9.796, 6.328], [3.198, 8.731, 6.837], [0.568, 2.601, 8.905], [3.51, 1.287, 12.704], [9.346, 1.275, 5.54], [2.812, 1.843, 14.052], [1.461, 1.271, 8.912], [9.196, 4.045, 5.671], [5.633, 2.766, 12.315], [6.76, 6.02, 10.01], [9.605, 4.428, 20.909], [6.15, 9.936, 8.484], [1.002, 10.329, 8.331], [7.072, 3.569, 12.0], [3.392, 6.002, 7.713], [3.493, 7.612, 7.99], [7.365, 4.21, 13.462], [0.441, 7.893, 6.037], [5.853, 1.203, 6.522], [0.282, 7.858, 7.678], [1.754, 5.787, 7.78], [6.083, 5.442, 6.979], [8.281, 6.514, 10.056], [5.178, 0.584, 10.823], [0.398, 6.431, 8.489], [9.341, 2.633, 6.46], [6.776, 4.519, 10.706], [3.7, 2.855, 10.537], [2.081, 8.043, 5.765], [0.166, 2.857, 7.363], [4.703, 9.292, 6.355], [2.979, 4.214, 9.991], [6.062, 10.117, 6.867], [10.09, 9.16, 5.456], [1.383, 10.186, 16.27], [6.029, 2.026, 8.983], [0.662, 1.061, 15.779], [9.2, 10.286, 6.232], [0.901, 9.467, 9.697], [1.467, 3.776, 9.541], [0.249, 9.498, 11.19], [9.614, 5.577, 7.893], [10.124, 0.492, 11.519], [4.476, 1.869, 11.525], [9.717, 2.397, 9.76], [6.267, 6.156, 8.422], [6.5, 9.114, 12.661], [4.55, 5.86, 6.512], [1.314, 8.828, 12.185], [10.116, 6.56, 5.525], [7.469, 5.895, 6.206], [5.995, 3.833, 6.983], [8.076, 2.392, 7.44], [6.309, 0.564, 9.649], [9.414, 8.56, 11.148], [9.087, 5.544, 6.316], [8.992, 1.425, 10.82], [3.85, 4.76, 8.683], [9.602, 6.276, 12.444], [1.284, 1.402, 14.31], [5.951, 6.958, 11.085], [9.494, 6.958, 11.011], [6.465, 2.39, 7.465], [8.223, 2.461, 11.797], [0.349, 6.581, 10.094], [10.104, 3.183, 20.037], [9.468, 3.452, 18.569], [8.689, 10.487, 19.933], [4.599, 0.545, 22.535], [8.091, 1.806, 24.114], [3.39, 7.352, 16.497], [1.097, 7.9, 20.453], [2.878, 6.585, 18.225], [6.337, 2.958, 24.543], [7.882, 9.044, 16.044], [8.082, 6.302, 20.48], [9.837, 4.392, 23.011], [10.427, 0.081, 18.718], [4.598, 5.794, 22.529], [9.844, 0.516, 24.488], [1.088, 0.55, 22.53], [4.593, 7.054, 24.111], [9.296, 4.386, 16.198], [2.852, 6.807, 20.399], [9.847, 8.207, 24.541], [8.094, 8.522, 22.728], [4.596, 8.521, 22.722], [5.006, 4.787, 15.664], [3.742, 4.633, 18.377], [4.592, 1.807, 24.114], [7.815, 1.205, 18.25], [6.53, 8.474, 17.493], [6.197, 5.209, 20.62], [6.719, 9.702, 14.558], [8.173, 8.963, 18.632], [1.089, 1.807, 24.112], [9.551, 0.808, 15.822], [1.088, 3.274, 22.721], [1.09, 7.058, 24.108], [2.315, 9.656, 20.72], [6.306, 6.723, 16.65], [9.767, 5.603, 17.755], [6.348, 0.516, 24.485], [4.591, 3.268, 22.719], [2.84, 5.765, 24.473], [9.844, 9.644, 23.014], [8.087, 5.8, 22.53], [2.84, 4.388, 23.008], [8.088, 3.273, 22.723], [1.082, 5.798, 22.528], [5.576, 10.47, 18.003], [9.774, 1.687, 20.575], [4.87, 7.331, 18.759], [8.864, 2.51, 16.865], [9.787, 6.994, 16.378], [2.841, 8.204, 24.539], [1.431, 8.061, 18.488], [5.001, 6.828, 20.692], [6.716, 7.784, 20.778], [6.342, 5.765, 24.487], [7.029, 3.162, 16.53], [6.341, 8.206, 24.544], [4.794, 6.688, 15.189], [6.347, 9.64, 23.016], [8.099, 0.549, 22.532], [1.312, 0.742, 19.983], [2.182, 3.377, 17.968], [6.34, 4.391, 23.013], [7.888, 5.692, 18.586], [9.839, 2.958, 24.541], [2.841, 0.515, 24.481], [8.093, 7.054, 24.115], [2.84, 2.956, 24.539], [0.729, 2.328, 16.801], [9.925, 6.869, 19.849], [1.093, 8.524, 22.717], [9.838, 5.766, 24.483], [2.844, 9.64, 23.014], [5.948, 4.674, 17.788], [9.95, 9.092, 17.073], [5.621, 2.418, 18.767], [2.828, 3.477, 13.812], [10.011, 9.383, 20.95], [4.387, 7.521, 13.148], [6.656, 0.485, 20.198], [3.742, 1.483, 15.348], [1.205, 5.205, 18.244], [2.319, 4.246, 16.089], [2.069, 4.617, 14.644], [6.671, 6.889, 13.902], [2.374, 6.96, 12.335], [6.731, 1.063, 14.602], [2.638, 1.277, 18.493], [5.807, 2.976, 14.73], [3.512, 10.341, 16.864], [2.854, 5.896, 14.276], [0.648, 4.788, 14.195], [8.896, 5.684, 14.376], [6.322, 1.102, 18.816], [1.244, 2.958, 19.834]]}, "structure_after_r2SCAN": {"cell_angstrom": [10.5, 10.5, 30.0], "elements": "O O Si O O O O Si Si O O Si O O O Si O O Si Si Si O O Si O O O Si O O Si Si O O O O O Si Si O O O Si Si O O Si O O Si O O O O O O O O O Si O Si Si O O O O Si Si O O Si O Hf O Hf O Hf Hf O O Hf Hf O O O O Hf O O O O O O O Hf O Hf O Hf O Hf O O Hf O O Hf O O O Hf O Hf O O O O O Hf O O O Hf O O O O Hf Hf O Hf Hf Hf O O O Hf O O O O O Hf Tb Tb O O O O O O O O P O Tb O O Tb Tb O O Tb P O", "tags": "0111010001010011100100100000110011000100101011101110101000011010111101111122111211212222112221121111121221112222222211111211121212211212222112221111111111111111111111", "positions_angstrom": [[2.293, 9.936, 7.432], [7.761, 0.508, 10.234], [5.635, 7.591, 12.433], [2.866, 5.352, 11.051], [10.026, 10.475, 7.637], [4.982, 9.013, 15.508], [7.614, 9.796, 6.328], [3.198, 8.731, 6.837], [0.568, 2.601, 8.905], [3.343, 1.17, 12.533], [9.346, 1.275, 5.54], [2.58, 1.71, 13.853], [1.461, 1.271, 8.912], [9.196, 4.045, 5.671], [5.515, 2.639, 12.171], [6.677, 5.982, 10.001], [9.254, 4.359, 20.576], [6.15, 9.936, 8.484], [1.002, 10.329, 8.331], [6.91, 3.517, 11.917], [3.392, 6.002, 7.713], [3.493, 7.612, 7.99], [7.076, 4.205, 13.367], [0.441, 7.893, 6.037], [5.853, 1.203, 6.522], [0.282, 7.858, 7.678], [1.754, 5.787, 7.78], [6.083, 5.442, 6.979], [8.212, 6.434, 10.168], [5.04, 0.496, 10.695], [0.398, 6.431, 8.489], [9.341, 2.633, 6.46], [6.635, 4.467, 10.629], [3.603, 2.8, 10.427], [2.081, 8.043, 5.765], [0.166, 2.857, 7.363], [4.703, 9.292, 6.355], [2.944, 4.208, 9.959], [6.062, 10.117, 6.867], [10.09, 9.16, 5.456], [1.008, 10.106, 15.943], [6.029, 2.026, 8.983], [0.333, 1.014, 15.473], [9.2, 10.286, 6.232], [0.887, 9.487, 9.704], [1.42, 3.812, 9.515], [0.169, 9.55, 11.164], [9.614, 5.577, 7.893], [10.05, 0.53, 11.516], [4.337, 1.771, 11.392], [9.7, 2.401, 9.74], [6.267, 6.156, 8.422], [6.179, 9.113, 12.48], [4.55, 5.86, 6.512], [1.161, 8.879, 12.21], [10.116, 6.56, 5.525], [7.469, 5.895, 6.206], [5.995, 3.833, 6.983], [8.076, 2.392, 7.44], [6.267, 0.557, 9.639], [9.327, 8.619, 11.008], [9.087, 5.544, 6.316], [8.937, 1.472, 10.808], [3.85, 4.76, 8.683], [9.718, 6.442, 12.455], [1.017, 1.382, 14.033], [5.771, 6.926, 10.957], [9.447, 7.021, 10.988], [6.465, 2.39, 7.465], [8.172, 2.527, 11.77], [0.321, 6.611, 10.096], [9.725, 3.098, 19.721], [9.08, 3.349, 18.257], [8.301, 10.432, 19.622], [4.222, 0.481, 22.18], [7.714, 1.743, 23.759], [3.045, 7.44, 16.242], [0.738, 7.822, 20.143], [2.505, 6.496, 17.913], [5.96, 2.894, 24.188], [7.6, 8.989, 15.822], [7.699, 6.36, 20.155], [9.46, 4.329, 22.657], [10.027, 0.058, 18.392], [4.222, 5.731, 22.175], [9.467, 0.452, 24.133], [0.711, 0.486, 22.176], [4.216, 6.99, 23.756], [8.984, 4.296, 15.906], [2.475, 6.734, 20.064], [9.47, 8.144, 24.186], [7.718, 8.459, 22.373], [4.219, 8.458, 22.368], [4.673, 4.794, 15.501], [3.383, 4.578, 18.162], [4.215, 1.743, 23.759], [7.418, 1.098, 17.924], [6.216, 8.411, 17.235], [5.831, 5.221, 20.263], [6.471, 9.723, 14.357], [7.843, 8.826, 18.408], [0.712, 1.744, 23.758], [9.22, 0.775, 15.456], [0.711, 3.21, 22.366], [0.714, 6.994, 23.753], [1.967, 9.576, 20.414], [6.02, 6.677, 16.408], [9.43, 5.481, 17.489], [5.971, 0.453, 24.131], [4.214, 3.205, 22.364], [2.464, 5.701, 24.118], [9.467, 9.581, 22.66], [7.71, 5.736, 22.176], [2.463, 4.324, 22.654], [7.712, 3.209, 22.368], [0.706, 5.734, 22.173], [5.189, 10.373, 17.74], [9.378, 1.62, 20.283], [4.498, 7.279, 18.437], [8.487, 2.422, 16.534], [9.456, 6.877, 16.113], [2.464, 8.141, 24.184], [1.067, 8.01, 18.178], [4.604, 6.817, 20.368], [6.288, 7.817, 20.473], [5.965, 5.701, 24.132], [6.679, 3.159, 16.322], [5.964, 8.143, 24.19], [4.495, 6.688, 14.967], [5.97, 9.576, 22.662], [7.722, 0.486, 22.178], [0.924, 0.655, 19.685], [1.882, 3.236, 17.723], [5.963, 4.328, 22.659], [7.563, 5.656, 18.316], [9.462, 2.895, 24.186], [2.464, 0.452, 24.126], [7.716, 6.991, 23.76], [2.463, 2.893, 24.184], [0.398, 2.242, 16.539], [9.587, 6.793, 19.573], [0.717, 8.461, 22.362], [9.461, 5.702, 24.128], [2.468, 9.577, 22.659], [5.608, 4.635, 17.602], [9.651, 9.006, 16.787], [5.228, 2.336, 18.481], [2.734, 3.357, 13.645], [9.674, 9.347, 20.607], [4.083, 7.462, 12.962], [6.278, 0.434, 19.907], [3.422, 1.287, 15.176], [0.867, 5.108, 17.934], [2.088, 4.085, 15.876], [1.862, 4.463, 14.429], [6.401, 6.874, 13.714], [1.957, 6.845, 12.256], [6.473, 1.08, 14.501], [2.274, 1.151, 18.23], [5.419, 2.966, 14.549], [3.123, 10.048, 16.608], [2.593, 5.792, 14.14], [0.46, 4.561, 13.929], [8.615, 5.706, 14.213], [5.929, 1.022, 18.516], [0.86, 2.862, 19.53]]}, "notes_on_the_results": {"known_limit": "Where our DFT code holds a lanthanide's 4f shell in the core, it uses pslibrary's PAW files with an added f projector. That projector was set by agreement with VASP, so a repeat in VASP isn't wholly independent. "}, "run_times": ["melt and quench of 2 cells with the learned potential PET-MAD, 64 runs (166 atoms): 2,420 to 5,360 s each on 4 vCPUs (AMD EPYC, Intel Xeon).", "r²SCAN relaxation in our DFT code, 128 runs (166 atoms): 146 to 1,028 s each on 16 vCPUs (AMD EPYC, Intel Xeon).", "HSE06 single point in our DFT code, 4 runs (166 atoms): 544 to 955 s each on 16 vCPUs (AMD EPYC, Intel Xeon)."]}